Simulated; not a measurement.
{"material": "amorphous SiO₂/largely crystalline HfO₂ with an oxide layer of 75% Ta and 25% Ba", "family": "dipole layers between amorphous silica and largely crystalline hafnia", "design": {"dopant": "Ta", "codopant": "Ba", "share": 25}, "added_cations_1e14_per_cm2": {"Ba": 1.81, "Ta": 5.44}, "method": "Learned potentials made this structure. NEP89 quenched the two films, and PET-MAD relaxed them, and then, with every mass set to 25 u, melted the middle of the stack at 5000 K, held it at 3200 K for 4.5 ps, cooled it to 1400 K in 9 ps and then to 100 K, and relaxed it. r²SCAN at 500 eV (PAW, Γ point, dipole correction) then relaxed it for up to 12 steps, towards 0.12 eV/Å. Atoms tagged 0 stayed where the potentials put them, and those tagged 2 moved as one body. The undoped stacks' and crystalline oxides' values were calculated beforehand in the DFT code, with the same PAW files. A threshold shift is the vacuum step of a blank, which is the same stack with a layer of HfO₂, less this stack's.", "check_against_measurements": "This method missed its check: for six elements, differences between mean shifts were 0.32 V off, where 0.25 was allowed and predicting no change gives 0.44. That supports a large change's direction, and not its size. The other quantities are unchecked. No measured shift was compared for Ba.", "limits": "There is no silicon channel, gate metal or fixed charge, and the layer was put at the interface by hand. The potentials have no explicit long-range electrostatics. PET-MAD's energies favour large dipoles more than r²SCAN's do, so it probably exaggerates differences between layers. The slab's free faces can set its gap. The melt's height is fixed by an assumed volume for each oxide, which the added thickness mostly repeats.", "note": "This is one small glass. Its step scatters from glass to glass by 0.6 to 1.2 V, depending on the layer, so only the mean of many is a prediction. A state's shares are as the DFT code divides it among the atoms, and another division would give other shares.", "zero_of_the_shifts": "The blank only adds HfO₂ to HfO₂, which should shift nothing, yet its vacuum step lies 0.26 ± 0.05 V from that of the stack with no layer, for an unknown cause. So the zero of these shifts is unsure by about that much, and those from the blank were mostly more negative than the measured ones.", "threshold_shift_of_all_cells_V": {"mean": -0.51, "standard_error": 0.082, "cells": 127, "mean_from_the_stack_with_no_layer": -0.246}, "r2SCAN": {"vacuum_step_hafnia_less_silica_eV": -0.297, "slab_gap_eV": 3.601, "highest_filled_state_shares": {"Si": 0.0, "O": 0.95, "Hf": 0.05, "Ba": 0.0, "Ta": 0.0}, "lowest_empty_state_shares": {"Si": 0.02, "O": 0.34, "Hf": 0.02, "Ba": 0.0, "Ta": 0.62}, "threshold_shift_V": -0.665, "largest_force_left_eV_per_angstrom": 0.055, "dopants": {"Ba": {"effective_coordination_number": 5.87, "oxygen_bond_angstrom": 2.727, "share_of_its_oxygens_on_Si": 0.17, "share_of_its_oxygens_on_Hf": 0.75}, "Ta": {"effective_coordination_number": 4.54, "oxygen_bond_angstrom": 1.894, "share_of_its_oxygens_on_Si": 0.31, "share_of_its_oxygens_on_Hf": 0.5}}, "Si_O_Si_bridges": 42, "oxygens_on_one_Si": 12, "O_O_bonds": 0}, "structure_from_the_learned_potentials": {"cell_angstrom": [10.5, 10.5, 30.0], "elements": "Si O Si O O Si Si O Si O O O O Si O Si O O O O Si O Si O O Si Si Si O O O O Si O O Si O O O Si O O O Si O Si O O O O O O O Si Si O O O O O O O Si Si Si O Si O O Si O O Hf Hf Hf Hf Hf O O O Hf Hf O Hf Hf O O O O O O Hf O O O O O O Hf Hf O Hf O O O O O O Hf O O O Hf O Hf O Hf Hf O O O O O Hf O Hf O O O O O Hf Hf O Hf Hf O O O O O O O O O O Ba O O O Ta Ba O Ta O O O Ta O O O O O O O O Ta Ta Ta", "tags": "1111001010010000000001011110000101010010101000101011001100011111111100112221222221112211211212121111121211121212221211212212121212211221211121221111111111111111111111111", "positions_angstrom": [[7.036, 4.77, 9.175], [2.082, 1.119, 11.802], [6.725, 6.126, 17.277], [5.642, 6.205, 16.07], [0.617, 8.298, 5.861], [5.634, 7.336, 8.541], [5.478, 4.511, 11.587], [6.863, 6.361, 8.991], [9.935, 7.678, 10.955], [8.092, 10.269, 7.937], [0.619, 5.64, 5.996], [5.026, 7.912, 9.9], [3.835, 1.949, 5.37], [0.667, 4.243, 6.826], [4.625, 6.351, 7.715], [8.202, 0.136, 6.342], [4.425, 3.103, 7.612], [7.179, 9.641, 5.531], [0.771, 4.534, 8.425], [8.822, 2.155, 8.571], [4.677, 1.736, 8.45], [8.209, 4.468, 10.245], [8.435, 2.931, 7.204], [2.548, 8.708, 9.574], [9.551, 3.146, 18.484], [2.827, 5.835, 11.851], [3.63, 0.985, 11.334], [1.352, 7.004, 6.457], [7.817, 1.752, 6.22], [5.42, 7.312, 5.369], [9.778, 3.491, 6.504], [10.432, 8.762, 9.917], [3.579, 0.453, 6.013], [6.883, 0.788, 17.094], [2.006, 3.444, 6.394], [3.726, 8.491, 10.644], [9.753, 10.49, 5.862], [1.272, 7.04, 8.09], [3.33, 7.413, 11.809], [5.799, 8.831, 5.935], [4.052, 9.91, 11.279], [2.869, 7.014, 5.908], [10.457, 1.031, 15.059], [7.788, 0.97, 8.985], [6.238, 1.427, 8.774], [0.658, 9.84, 6.358], [5.687, 4.286, 9.983], [2.009, 0.063, 5.804], [0.219, 3.945, 10.933], [0.725, 9.852, 7.967], [8.093, 0.576, 10.52], [9.874, 0.351, 12.576], [3.978, 0.544, 7.591], [3.627, 3.347, 6.216], [9.196, 4.036, 11.453], [7.642, 7.455, 14.159], [5.976, 8.555, 7.528], [4.214, 4.76, 5.617], [7.401, 4.099, 7.727], [8.974, 5.164, 12.649], [8.348, 7.813, 11.305], [3.917, 1.725, 9.905], [5.972, 1.998, 13.203], [0.745, 5.091, 9.914], [8.537, 1.052, 12.015], [1.827, 5.865, 13.108], [1.128, 8.553, 8.862], [5.78, 2.275, 14.755], [4.566, 9.791, 5.452], [4.319, 6.324, 6.112], [8.869, 2.624, 12.063], [2.202, 5.568, 10.387], [6.838, 4.314, 23.099], [9.425, 2.561, 24.198], [4.175, 9.564, 24.19], [8.032, 4.152, 19.358], [9.428, 9.561, 24.195], [8.278, 0.815, 24.623], [5.429, 6.062, 22.615], [2.707, 6.063, 22.81], [1.591, 4.314, 23.102], [5.108, 5.939, 20.565], [1.286, 4.376, 21.016], [7.751, 0.548, 18.963], [9.424, 6.06, 24.197], [5.469, 4.317, 24.574], [8.934, 9.337, 18.995], [6.64, 4.366, 20.946], [0.219, 7.816, 24.564], [1.314, 7.846, 21.01], [9.295, 7.791, 20.865], [1.592, 7.814, 23.094], [6.727, 2.547, 18.989], [8.277, 4.314, 24.626], [4.019, 1.111, 20.166], [0.218, 4.31, 24.572], [7.785, 7.336, 17.203], [9.311, 0.981, 20.363], [10.461, 6.011, 20.553], [10.315, 9.637, 20.52], [1.628, 2.372, 19.059], [6.84, 7.809, 23.096], [8.841, 5.982, 19.147], [2.704, 2.566, 22.814], [9.398, 0.688, 17.566], [1.332, 0.725, 20.954], [6.494, 7.781, 20.99], [0.18, 2.556, 22.616], [0.213, 2.649, 20.44], [7.959, 6.06, 22.804], [4.586, 3.043, 17.088], [5.426, 2.572, 22.614], [6.842, 0.814, 23.096], [2.704, 9.565, 22.802], [2.369, 7.875, 19.275], [5.468, 0.816, 24.563], [5.29, 2.626, 20.495], [5.137, 9.535, 20.44], [8.278, 7.807, 24.623], [4.178, 4.248, 20.237], [7.954, 2.566, 22.809], [3.028, 7.818, 24.621], [6.5, 0.722, 20.886], [4.175, 2.566, 24.2], [6.117, 6.289, 18.808], [1.589, 0.814, 23.096], [6.462, 9.402, 18.998], [3.028, 0.812, 24.622], [9.333, 4.177, 20.843], [0.177, 9.565, 22.61], [5.469, 7.814, 24.567], [6.449, 2.633, 16.62], [2.86, 2.664, 16.157], [3.028, 4.317, 24.631], [4.177, 6.064, 24.2], [7.824, 7.764, 19.421], [5.427, 9.56, 22.607], [3.656, 9.508, 19.035], [0.959, 6.451, 18.865], [2.682, 0.94, 17.22], [0.184, 6.059, 22.617], [0.972, 3.272, 16.506], [0.218, 0.809, 24.57], [7.951, 9.561, 22.814], [10.179, 6.282, 10.184], [3.149, 7.556, 14.804], [8.395, 9.499, 15.664], [2.38, 1.872, 14.378], [1.178, 9.595, 18.965], [4.611, 1.529, 12.487], [9.935, 2.139, 16.583], [10.204, 5.604, 16.81], [1.754, 9.574, 13.76], [3.762, 6.322, 16.041], [8.462, 2.906, 15.829], [3.941, 4.678, 12.025], [7.309, 4.613, 17.295], [7.753, 6.604, 12.619], [6.102, 5.96, 12.057], [3.965, 7.562, 20.524], [6.29, 3.414, 12.427], [0.193, 7.811, 12.352], [2.964, 4.747, 15.656], [7.207, 0.917, 12.974], [3.283, 6.885, 17.69], [0.259, 7.511, 15.161], [1.428, 7.658, 13.826], [2.435, 0.663, 19.057], [1.133, 0.772, 13.491]]}, "structure_after_r2SCAN": {"cell_angstrom": [10.5, 10.5, 30.0], "elements": "Si O Si O O Si Si O Si O O O O Si O Si O O O O Si O Si O O Si Si Si O O O O Si O O Si O O O Si O O O Si O Si O O O O O O O Si Si O O O O O O O Si Si Si O Si O O Si O O Hf Hf Hf Hf Hf O O O Hf Hf O Hf Hf O O O O O O Hf O O O O O O Hf Hf O Hf O O O O O O Hf O O O Hf O Hf O Hf Hf O O O O O Hf O Hf O O O O O Hf Hf O Hf Hf O O O O O O O O O O Ba O O O Ta Ba O Ta O O O Ta O O O O O O O O Ta Ta Ta", "tags": "1111001010010000000001011110000101010010101000101011001100011111111100112221222221112211211212121111121211121212221211212212121212211221211121221111111111111111111111111", "positions_angstrom": [[7.055, 4.768, 9.184], [2.071, 0.981, 11.832], [6.637, 5.654, 17.318], [5.581, 5.755, 16.095], [0.617, 8.298, 5.861], [5.634, 7.336, 8.541], [5.514, 4.454, 11.598], [6.863, 6.361, 8.991], [9.951, 7.651, 10.988], [8.092, 10.269, 7.937], [0.619, 5.64, 5.996], [5.027, 7.887, 9.902], [3.835, 1.949, 5.37], [0.667, 4.243, 6.826], [4.625, 6.351, 7.715], [8.202, 0.136, 6.342], [4.425, 3.103, 7.612], [7.179, 9.641, 5.531], [0.771, 4.534, 8.425], [8.822, 2.155, 8.571], [4.677, 1.736, 8.45], [8.249, 4.474, 10.233], [8.435, 2.931, 7.204], [2.567, 8.699, 9.563], [9.476, 2.703, 18.555], [2.846, 5.755, 11.803], [3.612, 0.928, 11.337], [1.352, 7.004, 6.457], [7.817, 1.752, 6.22], [5.42, 7.312, 5.369], [9.778, 3.491, 6.504], [10.479, 8.75, 9.97], [3.579, 0.453, 6.013], [6.867, 0.348, 17.109], [2.006, 3.444, 6.394], [3.725, 8.453, 10.651], [9.753, 10.49, 5.862], [1.272, 7.04, 8.09], [3.309, 7.344, 11.78], [5.799, 8.831, 5.935], [4.08, 9.863, 11.286], [2.869, 7.014, 5.908], [10.493, 0.668, 15.138], [7.788, 0.97, 8.985], [6.238, 1.427, 8.774], [0.658, 9.84, 6.358], [5.731, 4.224, 9.99], [2.009, 0.063, 5.804], [0.242, 3.901, 10.916], [0.725, 9.852, 7.967], [8.115, 0.517, 10.49], [9.864, 0.264, 12.574], [3.978, 0.544, 7.591], [3.627, 3.347, 6.216], [9.22, 3.979, 11.44], [7.646, 7.297, 14.171], [5.976, 8.555, 7.528], [4.214, 4.76, 5.617], [7.401, 4.099, 7.727], [9.003, 5.069, 12.658], [8.357, 7.766, 11.292], [3.901, 1.681, 9.902], [5.97, 1.917, 13.192], [0.775, 5.06, 9.919], [8.544, 0.982, 11.995], [1.775, 5.711, 12.996], [1.137, 8.552, 8.872], [5.798, 2.083, 14.761], [4.566, 9.791, 5.452], [4.319, 6.324, 6.112], [8.883, 2.553, 12.006], [2.267, 5.482, 10.323], [6.7, 3.809, 23.146], [9.288, 2.056, 24.244], [4.037, 9.058, 24.237], [7.935, 3.683, 19.425], [9.29, 9.056, 24.242], [8.141, 0.31, 24.67], [5.291, 5.557, 22.661], [2.57, 5.558, 22.857], [1.454, 3.809, 23.148], [5.006, 5.434, 20.606], [1.167, 3.874, 21.05], [7.652, 0.075, 19.012], [9.287, 5.555, 24.244], [5.332, 3.812, 24.62], [8.842, 8.845, 18.99], [6.526, 3.879, 20.991], [0.081, 7.311, 24.61], [1.191, 7.364, 21.041], [9.173, 7.316, 20.904], [1.454, 7.309, 23.14], [6.658, 2.061, 19.041], [8.14, 3.809, 24.672], [3.898, 0.67, 20.18], [0.081, 3.804, 24.618], [7.723, 6.841, 17.249], [9.192, 0.478, 20.414], [10.367, 5.513, 20.598], [10.216, 9.136, 20.551], [1.479, 1.868, 19.083], [6.703, 7.304, 23.142], [8.76, 5.5, 19.202], [2.567, 2.061, 22.86], [9.402, 0.259, 17.664], [1.22, 0.217, 20.987], [6.373, 7.29, 21.024], [0.043, 2.051, 22.662], [0.095, 2.155, 20.493], [7.822, 5.555, 22.85], [4.548, 2.604, 17.149], [5.288, 2.067, 22.661], [6.704, 0.309, 23.142], [2.567, 9.06, 22.849], [2.27, 7.392, 19.308], [5.33, 0.31, 24.609], [5.194, 2.141, 20.536], [5.05, 9.03, 20.489], [8.141, 7.302, 24.67], [4.083, 3.756, 20.25], [7.816, 2.061, 22.856], [2.891, 7.313, 24.667], [6.373, 0.226, 20.925], [4.038, 2.06, 24.247], [6.021, 5.817, 18.84], [1.452, 0.309, 23.143], [6.37, 8.929, 19.041], [2.89, 0.307, 24.668], [9.207, 3.678, 20.915], [0.04, 9.06, 22.656], [5.331, 7.309, 24.613], [6.415, 2.203, 16.662], [2.802, 2.29, 16.264], [2.89, 3.812, 24.677], [4.039, 5.559, 24.246], [7.729, 7.284, 19.467], [5.29, 9.055, 22.654], [3.56, 9.031, 19.115], [0.892, 5.936, 18.917], [2.608, 0.514, 17.26], [0.046, 5.554, 22.663], [0.924, 2.92, 16.609], [0.081, 0.304, 24.616], [7.814, 9.056, 22.86], [10.242, 6.269, 10.203], [3.167, 7.201, 14.741], [8.533, 9.032, 15.886], [2.387, 1.601, 14.436], [1.077, 9.1, 18.979], [4.597, 1.512, 12.465], [9.918, 1.732, 16.706], [10.151, 5.213, 16.842], [1.78, 9.348, 13.772], [3.706, 5.953, 16.015], [8.456, 2.465, 15.915], [3.974, 4.623, 12.017], [7.221, 4.141, 17.347], [7.796, 6.524, 12.601], [6.142, 5.906, 12.017], [3.843, 7.031, 20.538], [6.3, 3.366, 12.476], [0.138, 7.716, 12.426], [2.908, 4.368, 15.689], [7.189, 0.855, 12.896], [3.157, 6.551, 17.625], [0.288, 7.213, 15.227], [1.425, 7.444, 13.867], [2.332, 0.179, 19.088], [1.126, 0.549, 13.533]]}, "run_times": ["melt and quench of 2 cells with the learned potential PET-MAD, 64 runs (169 atoms): 2,035 to 5,130 s each on 4 vCPUs (AMD EPYC, Intel Xeon).", "r²SCAN relaxation, 128 runs (169 atoms): 124 to 1,449 s each on 16 vCPUs (AMD EPYC, Intel Xeon).", "HSE06 single point, 4 runs (169 atoms): 440 to 736 s each on 16 vCPUs (AMD EPYC, Intel Xeon)."]}